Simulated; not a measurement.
{"series": "Ions by the loss of Cl from HfCl2(NH2)ₙ, in the gas", "what_changes": "the number of NH2 ligands, n", "about": "These values are gathered from the members' own records, and the series may have further members that aren't given here. A pair of members is compared in the methods that have both. The methods disagree on it if two put it in opposite orders, each by more than any stated margin, and it's otherwise too close to tell if one is within that margin. Signs are counted likewise. A percentage is null where the mean size is within the margin. Agreement between methods doesn't show that they're right.", "quantities": [{"quantity": "the threshold at 0 K of dissociative attachment, with the electron on what is lost, in eV", "methods_and_checks": ["A threshold is the least energy that an electron has to bring for the parts at rest, with no barrier or resonance calculated, and a negative one means that the step gives out energy. Single points in PySCF, in a triple-zeta basis with diffuse functions (quadruple zeta for CCSD(T)), on ωB97X-D3(BJ) structures, with a shared spin–orbit shift and, unless the value is vertical, zero-point energy. A member may never have been made. Each ion has the lowest form that any start reached. Other isomers weren't searched for, and may lie lower. Thresholds of attachment aren't checked against measurements."], "members": [{"member": "e⁻ + HfCl2 → HfCl + Cl⁻", "note": "In the reference determinant of CCSD(T), HfCl2 is a mixture of spins (⟨S²⟩ is 0.51, against 0.00 for a pure singlet), which makes CCSD(T) and B2GP-PLYP-D3(BJ) less sure. In the reference determinant of B2GP-PLYP-D3(BJ), HfCl is a mixture of spins (⟨S²⟩ is 0.90, against 0.75 for a pure doublet), which makes B2GP-PLYP-D3(BJ) less sure.", "ωB97M-V": 1.67, "PBE0-D3(BJ)": 1.73, "r²SCAN-D4": 1.83, "B2GP-PLYP-D3(BJ)": 1.73, "CCSD(T)": 1.63}, {"member": "e⁻ + HfCl2(NH2) → HfCl(NH2) + Cl⁻", "ωB97M-V": 1.55, "PBE0-D3(BJ)": 1.78, "r²SCAN-D4": 1.93, "B2GP-PLYP-D3(BJ)": 1.71, "CCSD(T)": 1.54}, {"member": "e⁻ + HfCl2(NH2)2 → HfCl(NH2)2 + Cl⁻", "ωB97M-V": 1.82, "PBE0-D3(BJ)": 1.79, "r²SCAN-D4": 1.79, "B2GP-PLYP-D3(BJ)": 1.9, "CCSD(T)": 1.82}], "agreement": {"margin": 0.05, "all methods": {"on_each_member's_sign": {"agree": 3, "disagree": 0}, "on_each_pair's_order": {"agree": 0, "disagree": 2, "too_close_to_tell": 1}}, "PBE0-D3(BJ) against ωB97M-V": {"on_each_member's_sign": {"agree": 3, "disagree": 0}, "on_each_pair's_order": {"agree": 1, "disagree": 0, "too_close_to_tell": 2}, "mean_difference": 0.0867, "mean_absolute_difference_as_percent_of_the_mean_size": 6.3, "mean_absolute_difference_in_changes_between_members_as_percent_of_their_mean_size": 96.3}, "r²SCAN-D4 against ωB97M-V": {"on_each_member's_sign": {"agree": 3, "disagree": 0}, "on_each_pair's_order": {"agree": 0, "disagree": 2, "too_close_to_tell": 1}, "mean_difference": 0.17, "mean_absolute_difference_as_percent_of_the_mean_size": 11.3, "mean_absolute_difference_in_changes_between_members_as_percent_of_their_mean_size": 151.9}, "B2GP-PLYP-D3(BJ) against ωB97M-V": {"on_each_member's_sign": {"agree": 3, "disagree": 0}, "on_each_pair's_order": {"agree": 2, "disagree": 0, "too_close_to_tell": 1}, "mean_difference": 0.1, "mean_absolute_difference_as_percent_of_the_mean_size": 6.0, "mean_absolute_difference_in_changes_between_members_as_percent_of_their_mean_size": 37.0}, "CCSD(T) against ωB97M-V": {"on_each_member's_sign": {"agree": 3, "disagree": 0}, "on_each_pair's_order": {"agree": 3, "disagree": 0}, "mean_difference": -0.0167, "mean_absolute_difference_as_percent_of_the_mean_size": 1.0, "mean_absolute_difference_in_changes_between_members_as_percent_of_their_mean_size": 14.8}}}, {"quantity": "the threshold at 0 K of dissociative ionisation, in eV", "methods_and_checks": ["A threshold is the least energy that an electron has to bring for the parts at rest, with no barrier or resonance calculated, and a negative one means that the step gives out energy. Single points in PySCF, in a triple-zeta basis with diffuse functions (quadruple zeta for CCSD(T)), on ωB97X-D3(BJ) structures, with a shared spin–orbit shift and, unless the value is vertical, zero-point energy. A member may never have been made. Each ion has the lowest form that any start reached. Other isomers weren't searched for, and may lie lower. The check that follows covers only the members that are marked as within it. On 16 measured thresholds of dissociative ionisation (of halomethanes, three hydrides and three carbonyls), ωB97M-V is off by a mean of 0.25 eV (2.1%), which passes the limit of 3% that was set beforehand, as do its trends."], "members": [{"member": "e⁻ + HfCl2 → HfCl⁺ + Cl + 2 e⁻", "note": "In the reference determinant of CCSD(T), HfCl2 is a mixture of spins (⟨S²⟩ is 0.51, against 0.00 for a pure singlet), which makes CCSD(T) and B2GP-PLYP-D3(BJ) less sure. In ωB97M-V, HfCl⁺ is a mixture of spins (⟨S²⟩ is 0.39, against 0.00 for a pure singlet), and no energy is corrected for that.", "ωB97M-V": 12.24, "PBE0-D3(BJ)": 12.17, "r²SCAN-D4": 12.23, "B2GP-PLYP-D3(BJ)": 12.21, "CCSD(T)": 12.23}, {"member": "e⁻ + HfCl2(NH2) → HfCl(NH2)⁺ + Cl + 2 e⁻", "ωB97M-V": 12.13, "PBE0-D3(BJ)": 12.05, "r²SCAN-D4": 12.19, "B2GP-PLYP-D3(BJ)": 12.08, "CCSD(T)": 12.14}, {"member": "e⁻ + HfCl2(NH2)2 → HfCl(NH2)2⁺ + Cl + 2 e⁻", "ωB97M-V": 11.82, "PBE0-D3(BJ)": 11.74, "r²SCAN-D4": 11.83, "B2GP-PLYP-D3(BJ)": 11.83, "CCSD(T)": 11.82}], "agreement": {"margin": 0.05, "all methods": {"on_each_member's_sign": {"agree": 3, "disagree": 0}, "on_each_pair's_order": {"agree": 2, "disagree": 0, "too_close_to_tell": 1}}, "PBE0-D3(BJ) against ωB97M-V": {"on_each_member's_sign": {"agree": 3, "disagree": 0}, "on_each_pair's_order": {"agree": 3, "disagree": 0}, "mean_difference": -0.0767, "mean_absolute_difference_as_percent_of_the_mean_size": 0.6, "mean_absolute_difference_in_changes_between_members_as_percent_of_their_mean_size": 2.4}, "r²SCAN-D4 against ωB97M-V": {"on_each_member's_sign": {"agree": 3, "disagree": 0}, "on_each_pair's_order": {"agree": 2, "disagree": 0, "too_close_to_tell": 1}, "mean_difference": 0.02, "mean_absolute_difference_as_percent_of_the_mean_size": 0.2, "mean_absolute_difference_in_changes_between_members_as_percent_of_their_mean_size": 16.7}, "B2GP-PLYP-D3(BJ) against ωB97M-V": {"on_each_member's_sign": {"agree": 3, "disagree": 0}, "on_each_pair's_order": {"agree": 3, "disagree": 0}, "mean_difference": -0.0233, "mean_absolute_difference_as_percent_of_the_mean_size": 0.2, "mean_absolute_difference_in_changes_between_members_as_percent_of_their_mean_size": 14.3}, "CCSD(T) against ωB97M-V": {"on_each_member's_sign": {"agree": 3, "disagree": 0}, "on_each_pair's_order": {"agree": 3, "disagree": 0}, "mean_difference": 0.0, "mean_absolute_difference_as_percent_of_the_mean_size": 0.1, "mean_absolute_difference_in_changes_between_members_as_percent_of_their_mean_size": 4.8}}}, {"quantity": "the threshold at 0 K of dissociative attachment, with the electron on what remains, in eV", "methods_and_checks": ["A threshold is the least energy that an electron has to bring for the parts at rest, with no barrier or resonance calculated, and a negative one means that the step gives out energy. Single points in PySCF, in a triple-zeta basis with diffuse functions (quadruple zeta for CCSD(T)), on ωB97X-D3(BJ) structures, with a shared spin–orbit shift and, unless the value is vertical, zero-point energy. A member may never have been made. Each ion has the lowest form that any start reached. Other isomers weren't searched for, and may lie lower. Thresholds of attachment aren't checked against measurements."], "members": [{"member": "e⁻ + HfCl2 → HfCl⁻ + Cl", "note": "In the reference determinant of CCSD(T), HfCl2 is a mixture of spins (⟨S²⟩ is 0.51, against 0.00 for a pure singlet), which makes CCSD(T) and B2GP-PLYP-D3(BJ) less sure.", "ωB97M-V": 4.93, "PBE0-D3(BJ)": 4.74, "r²SCAN-D4": 4.8, "B2GP-PLYP-D3(BJ)": 4.88, "CCSD(T)": 4.78}, {"member": "e⁻ + HfCl2(NH2) → HfCl(NH2)⁻ + Cl", "ωB97M-V": 4.49, "PBE0-D3(BJ)": 4.6, "r²SCAN-D4": 4.8, "B2GP-PLYP-D3(BJ)": 4.52, "CCSD(T)": 4.39}, {"member": "e⁻ + HfCl2(NH2)2 → HfCl(NH2)2⁻ + Cl", "ωB97M-V": 4.86, "PBE0-D3(BJ)": 4.84, "r²SCAN-D4": 4.97, "B2GP-PLYP-D3(BJ)": 4.78, "CCSD(T)": 4.6}], "agreement": {"margin": 0.05, "all methods": {"on_each_member's_sign": {"agree": 3, "disagree": 0}, "on_each_pair's_order": {"agree": 1, "disagree": 1, "too_close_to_tell": 1}}, "PBE0-D3(BJ) against ωB97M-V": {"on_each_member's_sign": {"agree": 3, "disagree": 0}, "on_each_pair's_order": {"agree": 2, "disagree": 1}, "mean_difference": -0.0333, "mean_absolute_difference_as_percent_of_the_mean_size": 2.2, "mean_absolute_difference_in_changes_between_members_as_percent_of_their_mean_size": 68.2}, "r²SCAN-D4 against ωB97M-V": {"on_each_member's_sign": {"agree": 3, "disagree": 0}, "on_each_pair's_order": {"agree": 1, "disagree": 1, "too_close_to_tell": 1}, "mean_difference": 0.0967, "mean_absolute_difference_as_percent_of_the_mean_size": 3.9, "mean_absolute_difference_in_changes_between_members_as_percent_of_their_mean_size": 100.0}, "B2GP-PLYP-D3(BJ) against ωB97M-V": {"on_each_member's_sign": {"agree": 3, "disagree": 0}, "on_each_pair's_order": {"agree": 3, "disagree": 0}, "mean_difference": -0.0333, "mean_absolute_difference_as_percent_of_the_mean_size": 1.1, "mean_absolute_difference_in_changes_between_members_as_percent_of_their_mean_size": 25.0}, "CCSD(T) against ωB97M-V": {"on_each_member's_sign": {"agree": 3, "disagree": 0}, "on_each_pair's_order": {"agree": 3, "disagree": 0}, "mean_difference": -0.17, "mean_absolute_difference_as_percent_of_the_mean_size": 3.6, "mean_absolute_difference_in_changes_between_members_as_percent_of_their_mean_size": 36.4}}}]}